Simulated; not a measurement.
{"formula": "CaSi", "space_group": "Cmcm", "property": "optical response and colour of a metal", "method": {"name": "r²SCAN", "program": "dft", "known_error": "In our tests on 21 metals, its reflectance near 633 nm missed the measured one by 4 percentage points in the median, but by 19 to 28 in copper, TiN and AuAl₂, and in an earlier test by 38 in VN."}, "notes": ["The spectrum is that of independent particles, without local fields or spin–orbit coupling. The free electrons' damping isn't calculated, but taken as 0.1 eV. The transitions between bands are smeared by 0.1 eV, and their lifetimes, which would smooth peaks and dips, are left out.", "A reflectance is a flat surface's at normal incidence, and the colour is that of its mirror reflection in daylight. They and ε are means over polarisations. The film is free-standing and has that mean ε, and the sunlight is AM1.5G. The sphere is far smaller than the wavelength, and a value for a range is a mean over photon energy. The dip is the lowest clear local minimum from 390 to 750 nm, and its place is only rough.", "The lowest plasmon is taken as the first energy at which ε₁ rises through zero with an ε₂ under 2, or under 5 if that zero is sharp. The strongest peak of energy loss can lie far higher. Over 8 eV ε₁ often grazes zero, so the plasmon can be many eV wide, and another zero could have counted. Its energy hasn't been tested against measurement."], "structure": {"cell": {"a": 4.546, "b": 10.69, "c": 3.902}, "sites": [["Ca", "4c", 0, 0.1383, 0.25], ["Si", "4c", 0, 0.4314, 0.25]], "relaxed_in": "r²SCAN", "starting_structure": "a measured one from the Crystallography Open Database"}, "values": {"unscreened_plasma_energy_of_free_electrons_eV": 2.7, "least_unscreened_plasma_energy_over_polarisations_eV": 1.91, "polarisation_of_plasmon_and_onset": "along c", "lowest_plasmon_eV": 13.04, "interband_onset_eV": null, "reflectance_percent": {"450 nm": 43, "550 nm": 41, "633 nm": 34, "650 nm": 32}, "permittivity_at_633_nm": {"ε1": 13, "ε2": 6.4}, "dip_in_reflectance": {"wavelength_nm": 410, "reflectance_percent": 37}, "interband_ε2": {"0.5 eV": 6.5, "0.75 eV": 7.6, "1 eV": 9.2, "1.25 eV": 8.3, "1.5 eV": 5.3, "2 eV": 7.1, "3 eV": 11, "5 eV": 7.1}, "colour_CIELAB": {"L*": 69, "a*": -5, "b*": -3, "C*": 6}, "sunlight_absorbed_by_an_opaque_piece_percent": 63, "daylight_through_a_10_nm_film_percent": 33, "width_of_hyperbolic_range_eV": 0.0, "absorption_of_a_small_sphere_in_water_um2_per_um3": {"400 to 700 nm": 10, "700 to 1350 nm": 6.6}, "mean_interband_ε2_from_800_to_2500_nm": 7.6}, "ground_state": {"method": "r²SCAN", "program": "dft", "energy_above_hull_meV_per_atom": 0, "magnetic_order": "none"}, "notes_on_the_results": {"notes": ["The free electrons' plasma energy is 2.70 eV (2.7 along a, 1.9 along b and 3.3 along c). The plasmon is given for light polarised along c, where the crystal conducts best. That polarisation's ε₁ first rises through zero at 0.84 eV, but with an ε₂ of 7.5 that is too damped to count as a plasmon. The lowest zero that is sharp, or has little loss, is the plasmon at 13.04 eV.", "Up to 8 eV, the mean ε₂ of the transitions between bands has local peaks of 9.7 at 1.1 eV, 15 at 2.6 eV and 16 at 3.4 eV. For light polarised along c, the ε₂ of the transitions between bands is already over 1 at 0.3 eV, the lowest energy that is looked at, so no onset is given. A clear window, in which it stays under 1 just above the plasmon, is looked for only where the plasmon lies under 5 eV.", "At 633 nm, by axis, ε is 7.5 + 3.7i along a, 13 + 6.4i along b and 18 + 9.2i along c. Depending on the polarisation, it reflects 25% along a, 35% along b and 42% along c, a contrast of 17 points.", "Between 0.5 and 5 eV, a small sphere of it in water absorbs with its most prominent peak at 1.45 eV, where its cross-section for each volume is 8.3 μm² per μm³ and ε is 0.52 + 6.8i for the polarisation that absorbs most. By 5 eV that cross-section has risen further, to 73. The sphere's plasmon needs ε₁ near −3.5 and a small ε₂.", "From 3.45 eV to 4.61 eV, ε₁ is negative for one polarisation and positive for another, and that is the widest of several such stretches. But to count as hyperbolic it has to be larger in size than ε₂ in both, and no such range is 0.05 eV wide. Within that stretch it comes nearest at 4.37 eV, where ε is 4.7 + 9.4i along a, −3.3 + 9.7i along b and −4.9 + 9.9i along c."]}, "run_times": {"this_property": ["r²SCAN single point with independent-particle optics (4 atoms, 648 k-points, 38 empty bands): 6.6 min on 4 vCPUs (AMD EPYC)."]}}